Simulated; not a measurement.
{"formula": "K4Y3PuSe8", "space_group": "R-3m", "property": "magnetic ground state among collinear orders", "method": {"name": "r²SCAN+rVV10", "program": "dft", "known_error": "On compounds of Ce, Yb and the actinides in our tests, it told rightly whether a magnet has a net moment or is an antiferromagnet in 29 of 41, and gave moments to 30 of 43 that have no magnetic order."}, "notes": ["The moments are spins alone, and a site's is that within a sphere whose radius is about 0.4 of its atom's shortest bond.", "The values with spin–orbit coupling rest on a further run, with no atom moved and the spins started along c. All the others leave it out. A small change in an actinide's spin doesn't show that the coupling matters little.", "A partly filled 5f shell has several states in r²SCAN, and a calculation can end in one that is up to 0.1 eV per atom above the lowest, with another gap and another ranking of the magnetic orders.", "The moments on plutonium are the spins alone, without the orbital moment, which opposes the spin and is usually as large or larger. The real moments on plutonium, and their order, may be quite different, or they may vanish. With five 5f electrons plutonium's real moment is about 1 μB at most, and with six it is zero, so a larger spin here doesn't mean a larger real moment.", "r²SCAN puts the filled 5f levels of plutonium too high and the empty ones too low, so the real gap may be much wider than r²SCAN's.", "With spin–orbit coupling a gap in r²SCAN+rVV10 is usually too narrow, so it needn't be nearer the real one than the gap without."], "caution": "Some of these results are doubtful; see the notes after them.", "structure": {"cell": {"a": 8.417, "c": 22.627}, "sites": [["K", "3a", 0, 0, 0], ["K", "9e", 0.5, 0, 0], ["Y", "9d", 0.5, 0, 0.5], ["Pu", "3b", 0, 0, 0.5], ["Se", "6c", 0, 0, 0.236], ["Se", "18h", 0.1642, 0.8358, 0.0971]], "relaxed_in": "r²SCAN+rVV10", "starting_structure": "a calculated one from the Alexandria database"}, "values": {"magnetic_order": "ferromagnetic", "kind_of_order_is_decided_in_this_method": false, "net_moment_μB_per_formula_unit": 5.0, "magnetisation_T": 0.13, "site_moments_μB": {"Pu": 4.81}, "with_spin_orbit": {"sizes_of_spin_moments_μB": {"Pu": 4.64}, "net_spin_moment_μB_per_formula_unit": 4.85}, "without_it_on_the_same_k_points": {"sizes_of_spin_moments_μB": {"Pu": 4.81}, "net_spin_moment_μB_per_formula_unit": 5.0}, "list_of_orders_from_another_structure_or_filling": [{"order": "spins opposed in all of the Pu–Pu pairs at 8.40 Å, half at 8.42 Å and half at 8.97 Å", "energy_meV_per_magnetic_atom": -2.3}, {"order": "parallel spins", "energy_meV_per_magnetic_atom": 0}, {"order": "spins opposed in none of the Pu–Pu pairs at 8.40 Å, none at 8.42 Å and all at 8.97 Å", "energy_meV_per_magnetic_atom": 0.0}, {"order": "spins opposed in none of the Pu–Pu pairs at 8.40 Å, all at 8.42 Å and none at 8.97 Å", "energy_meV_per_magnetic_atom": 0.4}]}, "ground_state": {"method": "r²SCAN+rVV10", "program": "dft", "energy_above_hull_meV_per_atom": 1}, "notes_on_the_results": {"notes": ["By their coarse meshes of k-points, the list's energies can be several meV off.", "The runs in the list of orders had another structure, spin state or filling of the orbitals than the ground state, so their energies don't measure the coupling of its spins.", "The magnetic order is undecided, since the lowest states are too close to rank with confidence. One of them has opposed spins and no net moment, and the values are for another.", "This is the lowest state found from 11 collinear starts. The list's distances and energies, per Pu, are from rougher runs with fewer k-points, on one structure close to the final one. With the two compared states relaxed and with the full k-points, the best other state lies 0.2 meV per Pu higher. The list leaves out further states, from +4.9 up.", "Parallel spins gain 245 meV per Pu on leaving the crystal's symmetry, under which the electrons share a degenerate level's orbitals equally. That comes from filling some of those orbitals rather than others, together with the distortion, and mostly from the filling if the atoms hardly move.", "Spin–orbit coupling, which the search of orders leaves out, splits an f shell's levels by itself, so the real crystal may gain nothing by distorting."]}}